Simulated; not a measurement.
{"step": "CoH(PF3)3* → Co(PF3)3* + H*", "face": "Co(0001)", "about": "Part of a network of reactions for the thermal atomic layer deposition of Co on itself. The slab was cut from the crystal at rev-vdW-DF2's lattice (a = 2.478, c = 4.003 Å), and is 6.0 Å thick, with its lowest 50% of atoms held. It's a magnet in rev-vdW-DF2, with up to 1.7 μB on an atom, and the learned potentials that proposed its structures take no spin. In rev-vdW-DF2's tests of this slab with Cl, CO and an adatom, a finer k-mesh than the energies' moved an energy of adsorption by up to 0.02 eV (1.2%), a wider cell (where the site was the same) by 0.01 eV (0.7%), and more held layers by 0.02 eV (0.9%), where the percentages are of those energies' mean size. r²SCAN+rVV10 makes the clean slab a stronger magnet than rev-vdW-DF2 does (1.80 μB an atom against 1.67), and can stand apart on it: counted from CH₄ and H₂, it puts a C atom 0.67 eV higher, against at most 0.13 on the pure metals without spin.", "method": "Plane-wave PAW DFT in our DFT code. rev-vdW-DF2 made the structures and vibrations, from starts that learned potentials proposed, and r²SCAN+rVV10, optB88-vdW and RPBE are single points on those structures. optB88-vdW is close kin to rev-vdW-DF2, so their agreement shows little, and RPBE has no dispersion, so it binds large fragments too weakly. A star marks what is adsorbed. Each fragment is alone in its cell on a clean face, where a film that grows is crowded and rough. Energies are electronic, with no zero-point energy unless they say so. The slab is Co100, with its lowest 50 atoms held, in a cell of 1.33 nm² by 25 Å, with a dipole correction. Its k-mesh is 2×2 shifted for structures and 2×2 shifted for energies, which are extrapolated from a Gaussian smearing of 0.2 eV. Each energy had a search for lower electronic states. rev-vdW-DF2's also tested for a magnet, and the other methods have spin only where it found one. Wavenumbers are with the slab held still, so by the reduced mass the stretch of a bond to one of its atoms is too low, by up to about half where that atom is much the lighter. Reactants and products are each at their lowest found, and apart, from runs that aren't among those timed here. Atoms count as bonded within 1.22 times the sum of their covalent radii plus 0.1 Å, and hollows of different stacking aren't told apart.", "search": "The learned potential PET-MAD began 18 scans and 40 guesses with the bonds half made, and refined the lowest, which it also tried at 24 other places. Another learned potential climbed from 32 copies of the lowest tops. DFT tried 3 of the lowest paths, and a lower one may exist. Moves between sites and conformers are taken to be faster than the step. One calculator jumped between all these structures, which is the likely cause of any warning on its trajectory's energy.", "known_errors": ["Against 15 barriers of small molecules on Ru, Rh, Ir and NiAl, derived from measurements (three are those of functionals that match molecular beams, one of them RPBE), the mean absolute error was 0.41 eV (46% of the mean size) in rev-vdW-DF2, 0.50 (55%) in r²SCAN+rVV10, 0.35 (39%) in optB88-vdW and 0.16 (18%) in RPBE. On average rev-vdW-DF2 put the 7 from the gas 0.56 eV (77%) too low, the 5 splittings on the surface 0.29 eV (31%) too low and the 3 recombinations 0.28 eV (22%) too high. In rev-vdW-DF2, 29 differences between them of over 0.2 eV (0.87 on average) were 58% off, and 86% had the right sign. So rev-vdW-DF2 missed our pass mark (0.2 eV and 25%, with differences under 50% off and 85% right in sign). RPBE met it. Trends between faces are barely tested. No measured case had a halogen, a precursor or a large ligand, or was on Mo or a silicide.", "In all 26 whole reactions that were checked against tabulated enthalpies (of metal halides, carbonyls and RuO₄), all four methods put the way from the gaseous precursor to the film too far uphill, by a mean 1.6 to 1.9 eV a molecule (47% to 57% of the mean size). Their spread doesn't show this error, and how it's shared among the steps is unknown.", "A random 162 steps were searched again on PET-MAD alone, about three times as hard and from another seed. In rev-vdW-DF2 its top was over 0.1 eV lower (about 14% of a typical barrier) in 24, and that much higher in 11. Only 10 of the lower ones were converged saddles that lead to the products, and those were at most 0.5 eV lower.", "As a test of the program alone, VASP made r²SCAN+rVV10 single points on the same structures for 1099 steps of smaller fragments without spin. Its barriers differed from our DFT code's by a mean 0.004 eV (0.6% of their mean size), and by at most 0.03."], "outcome": "The top is a saddle that was converged on DFT's forces, with a negative curvature along its mode. DFT relaxations from its two sides gave the structures before and after it. Those could stop at 0.05 eV/Å, so either may be a shelf and no true minimum.", "top_above_the_reactants_eV": {"rev-vdW-DF2": 0.22, "r²SCAN+rVV10": 0.17, "optB88-vdW": 0.22, "RPBE": 0.27, "range": "0.10 eV, 45% of their mean size (0.05 eV without RPBE)"}, "reaction_energy_eV": {"rev-vdW-DF2": -0.24, "r²SCAN+rVV10": -0.56, "optB88-vdW": -0.18, "RPBE": 0.17, "range": "0.73 eV, 254% of their mean size (0.38 eV without RPBE)", "signs": "differ, but only by RPBE's"}, "rates": {"about": "By transition-state theory, at kT/h over the highest in free energy of the top and the two sides, with no tunnelling, diffusion or count of equivalent paths. Where two fragments meet, a constant is per site, and is to be multiplied by both coverages. The adsorbate's atoms vibrate harmonically on a rigid slab, with imaginary modes and those under 50 cm⁻¹ raised to that, which understates the entropy of what is loosely bound.", "°C": [200, 300, 400], "forward": {"rev-vdW-DF2_zero_point_change_to_the_top_eV": -0.02, "rev-vdW-DF2_prefactor_over_the_top_at_300_°C_per_s": "2.1e+12", "log10_rate_constant_per_s": {"rev-vdW-DF2": [10.1, 10.5, 10.8], "r²SCAN+rVV10": [10.7, 11.0, 11.2], "optB88-vdW": [10.2, 10.6, 10.8], "RPBE": [9.7, 10.2, 10.5], "range": [1.0, 0.8, 0.7], "range_without_RPBE": [0.6, 0.5, 0.4]}}, "backward": {"rev-vdW-DF2_zero_point_change_to_the_top_eV": 0.03, "rev-vdW-DF2_prefactor_over_the_top_at_300_°C_per_s": "1.2e+12", "log10_rate_constant_per_s": {"rev-vdW-DF2": [6.9, 7.8, 8.4], "r²SCAN+rVV10": [4.1, 5.4, 6.4], "optB88-vdW": [7.5, 8.3, 8.8], "RPBE": [10.8, 11.0, 11.1], "range": [6.7, 5.6, 4.7], "range_without_RPBE": [3.4, 2.9, 2.4]}}}, "in_rev-vdW-DF2": {"apart": {"CoH(PF3)3*": "Co to 3 Co; H to 2 Co", "Co(PF3)3*": "Co to 4 Co; P to 1 Co (×3)", "H*": "H to 3 Co"}, "along_the_path": {"before": {"eV_against_the_top_on_the_structures_mesh": -0.07, "parting_Co1–H14_Å": 1.72, "bonded": "Co to 3 Co; H to 2 Co"}, "top": {"eV_against_the_top_on_the_structures_mesh": 0.0, "parting_Co1–H14_Å": 2.24, "bonded": "Co to 3 Co; H to 3 Co"}, "after": {"eV_against_the_top_on_the_structures_mesh": -0.24, "parting_Co1–H14_Å": 4.61, "bonded": "Co to 3 Co; H to 3 Co"}}, "at_the_top": {"bonds_to_the_slab_Å": {"Co1–Co(s)": [2.43, 2.44, 2.75], "H14–Co(s)": [1.69, 1.75, 1.8]}, "own_bonds_Å": {"Co1–P3": 2.08, "F2–P3": 1.58, "P3–F4": 1.59, "P3–F5": 1.59, "Co1–P7": 2.08, "F6–P7": 1.58, "P7–F8": 1.59, "P7–F9": 1.59, "Co1–P11": 2.06, "F10–P11": 1.6, "P11–F12": 1.59, "P11–F13": 1.59}, "bader_charge_e": -0.62, "bader_charges_e": {"Co1": -0.03, "F2": -0.79, "P3": 2.31, "F4": -0.81, "F5": -0.81, "F6": -0.79, "P7": 2.32, "F8": -0.81, "F9": -0.81, "F10": -0.82, "P11": 2.26, "F12": -0.81, "F13": -0.79}, "work_function_eV": {"clean": 5.22, "with_it": 5.54}, "d_band_centre_of_the_bonded_atoms_when_clean_eV": -1.39, "moment_of_the_cell_μB": {"clean": 165.6, "with_it": 165.17}, "largest_move_of_a_slab_atom_Å": 0.09, "wavenumbers_cm-1": "32i 23 35 38 40 51 54 64 69 76 85 126 166 177 186 201 207 210 304 316 318 325 332 356 364 371 380 488 489 494 541 743 772 778 783 793 795 803 804 853 874 1155", "structure_Å": "Co1 0.00 0.00 2.05; F2 0.89 -1.43 4.68; P3 0.86 -1.58 3.11; F4 0.24 -3.04 3.09; F5 2.39 -1.99 2.95; F6 -1.65 0.33 4.69; P7 -1.77 0.29 3.12; F8 -2.59 1.65 2.97; F9 -2.99 -0.71 3.04; F10 2.59 1.91 2.58; P11 1.05 1.57 2.88; F12 0.50 3.06 2.94; F13 1.25 1.43 4.45; H14 -1.24 -1.54 1.01; Co(s) -1.30 -0.19 0.00; Co(s) 1.31 -0.20 0.01; Co(s) 0.01 1.91 0.08; Co(s) -2.49 -2.35 0.00; Co(s) 0.02 -2.30 0.06"}}, "notes": ["Whatever has over nine atoms other than H is in a wider cell than the rest. Each energy is taken against its own cell's clean slab."], "doubts": ["Some of these results are doubtful; see the notes after them."], "notes_on_the_results": {"doubts": ["Co(PF3)3* has a ligand that touches its Co only by another atom than the usual P, which is 3.38 Å away.", "Co(PF3)3* has a ligand that touches its Co only by another atom than the usual P, which is 3.38 Å away.", "Co(PF3)3* has a ligand that touches its Co only by another atom than the usual P, which is 2.81 Å away.", "Co(PF3)3* changes the cell's moment by -1.2 μB in rev-vdW-DF2, but by +2.4 in r²SCAN+rVV10, so their magnetic states may differ.", "Co(PF3)3* is 0.17 eV higher in rev-vdW-DF2 in the lowest pose found with no bond past the usual limit."]}, "run_times": ["a search for a fragment's poses with the learned potential PET-MAD (114 atoms): 1,907 s on 16 vCPUs (Intel Xeon).", "a search for a step's saddles with the learned potential PET-MAD (114 atoms): 1,033 s on 16 vCPUs (AMD EPYC).", "rev-vdW-DF2 search for a saddle and its ends in our DFT code, with the learned potential PET-MAD choosing the steps, 2 runs (114 atoms): 3,991 to 9,829 s each on 16 vCPUs (AMD EPYC, Intel Xeon).", "rev-vdW-DF2 relaxation of a slab in our DFT code (100 atoms): 225 s on 16 vCPUs (AMD EPYC).", "rev-vdW-DF2 single point on a slab in our DFT code, with a search for lower electronic states, 3 runs (100 to 114 atoms): 552 to 743 s each on 16 vCPUs (Intel Xeon).", "r²SCAN+rVV10 single point on a slab in our DFT code, with a search for lower electronic states, 2 runs (100 to 114 atoms): 836 to 863 s each on 16 vCPUs (Intel Xeon).", "optB88-vdW single point on a slab in our DFT code, with a search for lower electronic states, 2 runs (100 to 114 atoms): 289 to 785 s each on 16 vCPUs (AMD EPYC, Intel Xeon).", "RPBE single point on a slab in our DFT code, with a search for lower electronic states, 2 runs (100 to 114 atoms): 297 to 368 s each on 16 vCPUs (AMD EPYC).", "searches for saddles and their ends with a learned potential, and not DFT (114 atoms): 25 s on one shared H100.", "rev-vdW-DF2 force constants of an adsorbate by finite differences in our DFT code, 3 runs (114 atoms): 2,065 to 6,793 s each on 16 vCPUs (AMD EPYC, Intel Xeon)."]}